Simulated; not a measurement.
{"material": "amorphous SiO₂/largely crystalline HfO₂ with an oxide layer of 75% Pb and 25% Sc", "family": "dipole layers between amorphous silica and largely crystalline hafnia", "design": {"dopant": "Sc", "codopant": "Pb", "share": 75}, "added_cations_1e14_per_cm2": {"Pb": 5.44, "Sc": 1.81}, "method": "Learned potentials made this structure. NEP89 quenched the two films, and PET-MAD relaxed them, and then, with every mass set to 25 u, melted the middle of the stack at 5000 K, held it at 3200 K for 4.5 ps, cooled it to 1400 K in 9 ps and then to 100 K, and relaxed it. r²SCAN at 500 eV (PAW, Γ point, dipole correction) then relaxed it for up to 12 steps, towards 0.12 eV/Å. Atoms tagged 0 stayed where the potentials put them, and those tagged 2 moved as one body. The undoped stacks' and crystalline oxides' values were calculated beforehand in the DFT code, with the same PAW files. A threshold shift is the vacuum step of a blank, which is the same stack with a layer of HfO₂, less this stack's.", "check_against_measurements": "This method missed its check: for six elements, differences between mean shifts were 0.32 V off, where 0.25 was allowed and predicting no change gives 0.44. That supports a large change's direction, and not its size. The other quantities are unchecked. No measured shift was compared for Pb. Measured with Sc alone, in other stacks: −0.05 V for a whole film of its oxide, with fixed charge taken out (Adachi et al., ECS Transactions 11(4), 157, 2007).", "limits": "There is no silicon channel, gate metal or fixed charge, and the layer was put at the interface by hand. The potentials have no explicit long-range electrostatics. PET-MAD's energies favour large dipoles more than r²SCAN's do, so it probably exaggerates differences between layers. The slab's free faces can set its gap. The melt's height is fixed by an assumed volume for each oxide, which the added thickness mostly repeats.", "note": "This is one small glass. Its step scatters from glass to glass by 0.6 to 1.2 V, depending on the layer, so only the mean of many is a prediction. A state's shares are as the DFT code divides it among the atoms, and another division would give other shares.", "zero_of_the_shifts": "The blank only adds HfO₂ to HfO₂, which should shift nothing, yet its vacuum step lies 0.26 ± 0.05 V from that of the stack with no layer, for an unknown cause. So the zero of these shifts is unsure by about that much, and those from the blank were mostly more negative than the measured ones.", "threshold_shift_of_all_cells_V": {"mean": -0.781, "standard_error": 0.069, "cells": 127, "mean_from_the_stack_with_no_layer": -0.507}, "r2SCAN": {"vacuum_step_hafnia_less_silica_eV": -0.561, "slab_gap_eV": 3.73, "highest_filled_state_shares": {"O": 0.83, "Si": 0.0, "Hf": 0.04, "Sc": 0.0, "Pb": 0.13}, "lowest_empty_state_shares": {"O": 0.37, "Si": 0.01, "Hf": 0.04, "Sc": 0.02, "Pb": 0.56}, "threshold_shift_V": -1.438, "largest_force_left_eV_per_angstrom": 0.228, "dopants": {"Pb": {"effective_coordination_number": 3.4, "oxygen_bond_angstrom": 2.339, "share_of_its_oxygens_on_Si": 0.25, "share_of_its_oxygens_on_Hf": 0.8}, "Sc": {"effective_coordination_number": 4.39, "oxygen_bond_angstrom": 2.044, "share_of_its_oxygens_on_Si": 0.3, "share_of_its_oxygens_on_Hf": 0.7}}, "Si_O_Si_bridges": 45, "oxygens_on_one_Si": 6, "O_O_bonds": 0}, "HSE06_on_that_structure": {"vacuum_step_hafnia_less_silica_eV": -0.605, "slab_gap_eV": 4.465}, "structure_from_the_learned_potentials": {"cell_angstrom": [10.5, 10.5, 29.0], "elements": "O O O O Si O O Si O O O Si O O Si O O Si O O O O O O O O O O Si O Si O Si O O Si O Si O O O O Si O Si O O Si O O Si Si Si O O Si O O O O O Si Si O Si Si O Si Si Si O O O O O O O O O O O Hf Hf O Hf Hf O O O O O O O O O O O O O Hf O Hf O Hf O O O Hf O O O O Hf O O O O O Hf O Hf O Hf Hf Hf Hf Hf Hf Hf Hf O O O Hf Hf O O Hf O O O Hf O Hf Sc Pb Pb Sc O O Pb Pb O Pb O O Pb O O O O", "tags": "10111101010011110011001101001001100010001001010101010111000000010100100111211111222121211122212122222212121112221111221211211111212212222222111211111111111111111", "positions_angstrom": [[1.01, 1.953, 9.674], [8.316, 8.392, 5.262], [4.86, 3.2, 11.381], [1.527, 0.183, 12.068], [10.022, 2.198, 10.231], [8.488, 4.464, 12.55], [6.318, 6.711, 5.084], [3.747, 3.568, 10.21], [1.421, 1.264, 5.338], [7.047, 4.016, 10.394], [6.534, 1.057, 5.762], [5.37, 5.598, 5.775], [4.151, 9.978, 10.059], [4.172, 4.888, 9.316], [8.864, 9.808, 10.977], [10.026, 2.555, 11.849], [9.181, 1.003, 5.404], [1.27, 0.757, 8.634], [8.158, 9.942, 12.439], [7.235, 2.177, 12.166], [0.269, 9.429, 5.538], [5.67, 9.144, 5.57], [4.353, 5.669, 12.965], [3.531, 7.494, 8.969], [2.613, 5.385, 7.378], [6.789, 6.265, 11.865], [7.86, 4.992, 7.94], [8.038, 2.604, 7.12], [5.383, 6.82, 12.518], [3.978, 0.631, 5.538], [2.709, 4.539, 5.994], [8.902, 5.823, 10.173], [3.74, 8.398, 10.309], [3.137, 3.019, 6.292], [5.168, 0.045, 7.836], [8.206, 8.943, 8.163], [1.344, 9.892, 9.459], [0.126, 0.5, 5.921], [1.202, 4.577, 5.402], [2.591, 0.856, 7.708], [2.397, 3.887, 11.009], [9.595, 8.329, 7.584], [6.825, 8.054, 5.845], [4.871, 7.768, 11.263], [2.78, 1.459, 6.207], [3.86, 2.162, 9.323], [8.992, 4.563, 5.6], [7.798, 5.202, 11.241], [10.44, 6.802, 5.61], [6.141, 1.35, 9.97], [10.389, 5.257, 6.083], [1.238, 9.497, 11.044], [3.793, 6.082, 8.219], [10.228, 8.959, 11.249], [9.454, 3.449, 9.426], [6.314, 2.671, 10.925], [3.939, 5.173, 5.107], [8.042, 10.459, 7.597], [7.034, 8.044, 7.474], [0.086, 0.824, 7.533], [4.993, 6.322, 7.176], [9.786, 8.22, 5.968], [7.77, 4.099, 6.59], [8.071, 9.005, 9.78], [9.235, 4.966, 8.809], [4.764, 0.774, 9.244], [6.305, 4.276, 5.932], [5.329, 0.082, 6.213], [8.611, 2.851, 12.729], [7.97, 1.132, 6.485], [10.423, 5.112, 7.717], [2.36, 8.327, 11.177], [4.795, 3.45, 20.241], [0.073, 1.364, 18.035], [5.846, 7.156, 23.862], [9.376, 5.831, 18.034], [3.985, 7.448, 16.433], [6.711, 6.889, 16.62], [2.362, 9.2, 19.015], [7.229, 9.356, 17.801], [8.608, 1.904, 22.1], [1.888, 8.901, 23.488], [4.475, 0.152, 22.389], [9.786, 8.988, 18.28], [9.722, 3.654, 22.389], [6.144, 8.933, 19.702], [5.886, 5.399, 21.906], [2.874, 0.503, 16.542], [2.502, 1.648, 19.384], [9.945, 7.163, 20.357], [8.288, 7.15, 23.915], [3.036, 0.152, 23.913], [3.359, 5.403, 22.101], [9.821, 3.664, 20.27], [0.595, 7.154, 23.86], [7.735, 2.217, 18.77], [5.846, 3.652, 23.864], [0.638, 8.9, 21.904], [3.036, 3.652, 23.916], [1.888, 5.402, 23.488], [8.287, 0.151, 23.913], [7.14, 8.901, 23.49], [4.752, 0.158, 20.213], [1.888, 1.9, 23.489], [4.666, 7.342, 20.134], [0.636, 5.403, 21.902], [10.139, 0.19, 20.233], [3.498, 7.336, 18.458], [7.375, 7.396, 19.407], [3.359, 1.903, 22.1], [8.61, 8.901, 22.099], [8.608, 5.403, 22.098], [0.567, 8.741, 19.76], [5.685, 7.82, 13.763], [4.185, 5.361, 18.187], [1.607, 6.832, 19.012], [8.287, 3.654, 23.916], [5.886, 1.894, 21.907], [6.078, 1.781, 19.802], [0.636, 1.893, 21.904], [3.447, 3.509, 18.642], [4.87, 1.875, 18.134], [7.139, 1.9, 23.491], [8.659, 0.314, 18.473], [8.635, 10.311, 14.958], [0.145, 5.447, 19.51], [3.537, 0.222, 18.408], [8.439, 7.571, 17.521], [4.473, 3.653, 22.393], [1.064, 1.91, 16.284], [3.036, 7.152, 23.914], [5.887, 8.9, 21.906], [8.954, 2.092, 14.07], [9.725, 0.153, 22.387], [7.139, 5.402, 23.491], [3.359, 8.902, 22.099], [0.596, 3.654, 23.858], [4.474, 7.154, 22.39], [5.846, 0.153, 23.862], [0.595, 0.152, 23.86], [9.214, 0.779, 10.27], [0.609, 2.123, 19.803], [8.815, 8.557, 15.741], [9.724, 7.153, 22.387], [0.673, 1.374, 13.332], [2.283, 4.864, 12.912], [5.873, 9.93, 12.856], [5.828, 8.648, 16.221], [2.789, 3.138, 16.762], [1.6, 3.986, 19.245], [4.962, 5.609, 15.873], [8.286, 3.24, 16.497], [10.376, 3.398, 16.222], [6.576, 5.356, 19.686], [7.316, 0.073, 20.046], [4.8, 9.073, 18.093], [4.068, 1.951, 15.352], [0.191, 0.445, 15.013], [2.012, 2.384, 14.304], [6.542, 10.153, 14.965], [8.422, 0.931, 16.543]]}, "structure_after_r2SCAN": {"cell_angstrom": [10.5, 10.5, 29.0], "elements": "O O O O Si O O Si O O O Si O O Si O O Si O O O O O O O O O O Si O Si O Si O O Si O Si O O O O Si O Si O O Si O O Si Si Si O O Si O O O O O Si Si O Si Si O Si Si Si O O O O O O O O O O O Hf Hf O Hf Hf O O O O O O O O O O O O O Hf O Hf O Hf O O O Hf O O O O Hf O O O O O Hf O Hf O Hf Hf Hf Hf Hf Hf Hf Hf O O O Hf Hf O O Hf O O O Hf O Hf Sc Pb Pb Sc O O Pb Pb O Pb O O Pb O O O O", "tags": "10111101010011110011001101001001100010001001010101010111000000010100100111211111222121211122212122222212121112221111221211211111212212222222111211111111111111111", "positions_angstrom": [[1.05, 2.011, 9.625], [8.316, 8.392, 5.262], [4.981, 3.267, 11.348], [1.857, 0.288, 11.858], [10.071, 2.233, 10.22], [8.677, 4.669, 12.372], [6.318, 6.711, 5.084], [3.733, 3.549, 10.298], [1.421, 1.264, 5.338], [7.032, 4.308, 10.339], [6.534, 1.057, 5.762], [5.37, 5.598, 5.775], [4.232, 10.051, 10.06], [4.027, 4.91, 9.401], [9.008, 9.876, 10.939], [10.16, 2.584, 11.84], [9.181, 1.003, 5.404], [1.27, 0.757, 8.634], [8.344, 10.184, 12.369], [7.478, 2.357, 11.893], [0.269, 9.429, 5.538], [5.67, 9.144, 5.57], [4.784, 5.915, 13.058], [3.638, 7.528, 8.95], [2.613, 5.385, 7.378], [7.075, 6.593, 11.765], [7.86, 4.992, 7.94], [8.038, 2.604, 7.12], [5.694, 7.104, 12.479], [3.978, 0.631, 5.538], [2.709, 4.539, 5.994], [9.032, 5.97, 10.058], [3.858, 8.458, 10.281], [3.137, 3.019, 6.292], [5.168, 0.045, 7.836], [8.206, 8.943, 8.163], [1.358, 9.872, 9.402], [0.126, 0.5, 5.921], [1.202, 4.577, 5.402], [2.591, 0.856, 7.708], [2.458, 3.657, 11.283], [9.595, 8.329, 7.584], [6.825, 8.054, 5.845], [5.019, 7.902, 11.225], [2.78, 1.459, 6.207], [3.849, 2.171, 9.368], [8.992, 4.563, 5.6], [7.922, 5.425, 11.143], [10.44, 6.802, 5.61], [6.211, 1.54, 9.809], [10.389, 5.257, 6.083], [1.383, 9.529, 11.002], [3.793, 6.082, 8.219], [10.369, 9.06, 11.317], [9.418, 3.474, 9.474], [6.429, 2.861, 10.774], [3.939, 5.173, 5.107], [8.042, 10.459, 7.597], [7.034, 8.044, 7.474], [0.086, 0.824, 7.533], [4.993, 6.322, 7.176], [9.786, 8.22, 5.968], [7.77, 4.099, 6.59], [8.184, 9.033, 9.787], [9.235, 4.966, 8.809], [4.815, 0.84, 9.231], [6.305, 4.276, 5.932], [5.329, 0.082, 6.213], [8.749, 3.077, 12.625], [7.97, 1.132, 6.485], [10.423, 5.112, 7.717], [2.462, 8.326, 11.118], [5.636, 4.199, 19.905], [0.883, 2.31, 17.641], [6.753, 7.946, 23.549], [10.337, 6.581, 17.703], [4.841, 8.14, 16.225], [7.579, 7.544, 16.515], [3.232, 9.956, 18.718], [8.089, 10.09, 17.574], [9.515, 2.695, 21.786], [2.795, 9.692, 23.175], [5.382, 0.943, 22.076], [10.687, 9.77, 17.956], [10.629, 4.445, 22.076], [7.046, 9.7, 19.438], [6.793, 6.189, 21.593], [3.665, 1.218, 16.243], [3.351, 2.4, 19.072], [10.815, 7.952, 20.045], [9.194, 7.941, 23.601], [3.943, 0.942, 23.6], [4.266, 6.193, 21.788], [10.694, 4.449, 19.964], [1.502, 7.944, 23.547], [8.579, 2.956, 18.471], [6.753, 4.442, 23.551], [1.545, 9.691, 21.59], [3.943, 4.442, 23.603], [2.794, 6.192, 23.175], [9.194, 0.942, 23.599], [8.047, 9.691, 23.176], [5.619, 0.94, 19.895], [2.795, 2.69, 23.175], [5.585, 8.068, 19.843], [1.543, 6.193, 21.589], [11.034, 0.988, 19.882], [4.352, 8.084, 18.207], [8.303, 8.174, 19.192], [4.266, 2.694, 21.787], [9.517, 9.692, 21.786], [9.514, 6.193, 21.785], [1.444, 9.508, 19.454], [6.112, 8.154, 13.642], [4.992, 6.098, 17.94], [2.471, 7.614, 18.758], [9.194, 4.444, 23.603], [6.793, 2.684, 21.593], [6.926, 2.558, 19.488], [1.543, 2.684, 21.591], [4.274, 4.24, 18.289], [5.709, 2.624, 17.776], [8.046, 2.691, 23.177], [9.521, 1.07, 18.228], [9.262, 10.975, 14.698], [1.029, 6.22, 19.24], [4.383, 0.972, 18.108], [9.336, 8.298, 17.285], [5.38, 4.444, 22.079], [1.864, 2.538, 15.804], [3.943, 7.942, 23.601], [6.794, 9.69, 21.593], [8.776, 2.591, 14.101], [10.632, 0.943, 22.074], [8.046, 6.192, 23.177], [4.266, 9.692, 21.786], [1.503, 4.444, 23.545], [5.381, 7.944, 22.076], [6.753, 0.944, 23.549], [1.502, 0.943, 23.547], [9.335, 0.802, 10.163], [1.47, 2.92, 19.466], [9.578, 9.223, 15.464], [10.631, 7.943, 22.074], [1.639, 1.973, 12.726], [2.674, 5.084, 13.191], [6.158, 10.314, 12.878], [6.649, 9.288, 16.123], [3.58, 3.868, 16.398], [2.462, 4.756, 18.924], [5.858, 6.288, 15.646], [9.229, 3.946, 16.166], [11.278, 4.051, 15.33], [7.326, 6.167, 19.318], [8.189, 0.849, 19.79], [5.647, 9.819, 17.862], [5.028, 2.648, 15.15], [0.805, 1.302, 14.421], [2.975, 2.87, 13.937], [7.154, 10.708, 14.814], [9.29, 1.571, 16.292]]}, "run_times": ["melt and quench of 2 cells with the learned potential PET-MAD, 64 runs (161 atoms): 2,574 to 8,389 s each on 4 vCPUs (AMD EPYC, Intel Xeon).", "r²SCAN relaxation, 128 runs (161 atoms): 114 to 1,259 s each on 16 vCPUs (AMD EPYC, Intel Xeon).", "HSE06 single point, 4 runs (161 atoms): 429 to 962 s each on 16 vCPUs (AMD EPYC, Intel Xeon)."]}